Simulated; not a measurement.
{"step": "CH3CH(CH3)N* → CH3C(CH3)N* + H*", "face": "NiSi(010)", "about": "Part of a network of reactions for the thermal atomic layer deposition of NiSi on itself. The slab was cut from the crystal at rev-vdW-DF2's lattice (a = 5.156, b = 3.364, c = 5.600 Å), and is 6.7 Å thick, with its lowest 40% of atoms held and Ni and Si outermost. In rev-vdW-DF2 its surface energy is 16% above that of the lowest face that was tried, (111), at chemical potentials midway between those of the film's equilibria with its two neighbouring solids. In rev-vdW-DF2's tests of this slab with Cl, CO and an adatom, a finer k-mesh than the energies' moved an energy of adsorption by up to 0.01 eV (0.9%), a wider cell (where the site was the same) by 0.05 eV (3.9%), and more held layers by 0.03 eV (2.3%), where the percentages are of those energies' mean size. Large adsorbates in the wide cell also shift the top atoms sideways, by up to 0.5 Å, which those tests don't cover. ", "method": "Plane-wave PAW DFT in our DFT code. rev-vdW-DF2 made the structures and vibrations, from starts that learned potentials proposed, and r²SCAN+rVV10, optB88-vdW and RPBE are single points on those structures. optB88-vdW is close kin to rev-vdW-DF2, so their agreement shows little, and RPBE has no dispersion, so it binds large fragments too weakly. A star marks what is adsorbed. Each fragment is alone in its cell on a clean face, where a film that grows is crowded and rough. Energies are electronic, with no zero-point energy unless they say so. The slab is Ni40Si40, with its lowest 32 atoms held, in a cell of 1.16 nm² by 25 Å, with a dipole correction. Its k-mesh is 2×2 shifted for structures and 3×3 shifted for energies, which are extrapolated from a Gaussian smearing of 0.2 eV. Each energy had a search for lower electronic states. rev-vdW-DF2's also tested for a magnet, and the other methods have spin only where it found one. Wavenumbers are with the slab held still, so by the reduced mass the stretch of a bond to one of its atoms is too low, by up to about half where that atom is much the lighter. Reactants and products are each at their lowest found, and apart, from runs that aren't among those timed here. Atoms count as bonded within 1.22 times the sum of their covalent radii plus 0.1 Å, and hollows of different stacking aren't told apart.", "search": "The learned potential PET-MAD began 18 scans and 40 guesses with the bonds half made, and refined the lowest, which it also tried at 24 other places. Another learned potential climbed from 32 copies of the lowest tops. DFT tried 4 of the lowest paths, and a lower one may exist. Moves between sites and conformers are taken to be faster than the step. One calculator jumped between all these structures, which is the likely cause of any warning on its trajectory's energy.", "known_errors": ["Against 15 barriers of small molecules on Ru, Rh, Ir and NiAl, derived from measurements (three are those of functionals that match molecular beams, one of them RPBE), the mean absolute error was 0.41 eV (46% of the mean size) in rev-vdW-DF2, 0.50 (55%) in r²SCAN+rVV10, 0.35 (39%) in optB88-vdW and 0.16 (18%) in RPBE. On average rev-vdW-DF2 put the 7 from the gas 0.56 eV (77%) too low, the 5 splittings on the surface 0.29 eV (31%) too low and the 3 recombinations 0.28 eV (22%) too high. In rev-vdW-DF2, 29 differences between them of over 0.2 eV (0.87 on average) were 58% off, and 86% had the right sign. So rev-vdW-DF2 missed our pass mark (0.2 eV and 25%, with differences under 50% off and 85% right in sign). RPBE met it. Trends between faces are barely tested. No measured case had a halogen, a precursor or a large ligand, or was on Mo or a silicide.", "A random 162 steps were searched again on PET-MAD alone, about three times as hard and from another seed. In rev-vdW-DF2 its top was over 0.1 eV lower (about 14% of a typical barrier) in 24, and that much higher in 11. Only 10 of the lower ones were converged saddles that lead to the products, and those were at most 0.5 eV lower.", "As a test of the program alone, VASP made r²SCAN+rVV10 single points on the same structures for 1099 steps of smaller fragments without spin. Its barriers differed from our DFT code's by a mean 0.004 eV (0.6% of their mean size), and by at most 0.03."], "outcome": "The top is a saddle that was converged on DFT's forces, with a negative curvature along its mode. DFT relaxations from its two sides gave the structures before and after it. Those could stop at 0.05 eV/Å, so either may be a shelf and no true minimum.", "top_above_the_reactants_eV": {"rev-vdW-DF2": 1.03, "r²SCAN+rVV10": 1.08, "optB88-vdW": 1.03, "RPBE": 1.08, "range": "0.05 eV, 5% of their mean size (0.05 eV without RPBE)"}, "reaction_energy_eV": {"rev-vdW-DF2": 0.19, "r²SCAN+rVV10": 0.14, "optB88-vdW": 0.19, "RPBE": 0.1, "range": "0.09 eV, 58% of their mean size (0.05 eV without RPBE)", "signs": "agree"}, "rates": {"about": "By transition-state theory, at kT/h over the highest in free energy of the top and the two sides, with no tunnelling, diffusion or count of equivalent paths. Where two fragments meet, a constant is per site, and is to be multiplied by both coverages. The adsorbate's atoms vibrate harmonically on a rigid slab, with imaginary modes and those under 50 cm⁻¹ raised to that, which understates the entropy of what is loosely bound.", "°C": [200, 300, 400], "forward": {"rev-vdW-DF2_zero_point_change_to_the_top_eV": -0.2, "rev-vdW-DF2_prefactor_over_the_top_at_300_°C_per_s": "3.6e+12", "log10_rate_constant_per_s": {"rev-vdW-DF2": [3.7, 5.3, 6.4], "r²SCAN+rVV10": [3.0, 4.8, 6.0], "optB88-vdW": [3.6, 5.2, 6.4], "RPBE": [3.0, 4.8, 6.0], "range": [0.7, 0.5, 0.4], "range_without_RPBE": [0.7, 0.5, 0.4]}}, "backward": {"rev-vdW-DF2_zero_point_change_to_the_top_eV": -0.06, "rev-vdW-DF2_prefactor_over_the_top_at_300_°C_per_s": "5.6e+11", "log10_rate_constant_per_s": {"rev-vdW-DF2": [3.5, 4.9, 5.9], "r²SCAN+rVV10": [2.3, 3.9, 5.1], "optB88-vdW": [3.4, 4.9, 5.9], "RPBE": [1.9, 3.6, 4.8], "range": [1.6, 1.3, 1.1], "range_without_RPBE": [1.2, 1.0, 0.8]}}}, "in_rev-vdW-DF2": {"apart": {"CH3CH(CH3)N*": "N to 1 Ni and 2 Si", "CH3C(CH3)N*": "N to 2 Si", "H*": "H to 1 Si"}, "along_the_path": {"before": {"eV_against_the_top_on_the_structures_mesh": -1.03, "parting_C5–H6_Å": 1.11, "bonded": "N to 1 Ni and 2 Si"}, "top": {"eV_against_the_top_on_the_structures_mesh": 0.0, "parting_C5–H6_Å": 1.61, "bonded": "H to 1 Si; N to 2 Si"}, "after": {"eV_against_the_top_on_the_structures_mesh": -0.85, "parting_C5–H6_Å": 3.69, "bonded": "H to 1 Si; N to 2 Si"}}, "at_the_top": {"bonds_to_the_slab_Å": {"H6–Si(s)": [1.67], "N11–Si(s)": [1.83, 1.87]}, "own_bonds_Å": {"C1–C5": 1.51, "C5–C7": 1.5, "C5–N11": 1.36}, "bader_charge_e": -1.49, "bader_charges_e": {"C1": 0.02, "C5": 0.46, "C7": 0.01, "N11": -1.72}, "work_function_eV": {"clean": 5.01, "with_it": 4.22}, "largest_move_of_a_slab_atom_Å": 0.64, "wavenumbers_cm-1": "769i 97 126 139 156 197 244 279 342 456 598 664 824 873 915 970 1002 1030 1192 1230 1332 1351 1361 1392 1404 1420 1429 2809 2898 2949 2954 3023 3029", "structure_Å": "C1 0.00 0.00 2.92; H2 -0.37 0.83 3.54; H3 0.82 0.37 2.28; H4 0.43 -0.77 3.58; C5 -1.12 -0.61 2.12; H6 -1.49 0.77 1.38; C7 -2.41 -0.87 2.85; H8 -2.36 -1.84 3.37; H9 -2.61 -0.08 3.58; H10 -3.27 -0.91 2.15; N11 -0.77 -1.45 1.10; Si(s) -1.89 1.73 0.08; Si(s) 0.41 -0.77 -0.12; Si(s) -1.80 -2.64 0.08"}}, "run_times": ["a search for a fragment's poses with the learned potential PET-MAD (91 atoms): 595 s on 16 vCPUs (Intel Xeon).", "a search for a step's saddles with the learned potential PET-MAD (91 atoms): 1,024 s on 16 vCPUs (AMD EPYC).", "rev-vdW-DF2 search for a saddle and its ends in our DFT code, with the learned potential PET-MAD choosing the steps, 2 runs (91 atoms): 962 to 3,180 s each on 16 vCPUs (AMD EPYC, Intel Xeon).", "rev-vdW-DF2 relaxation of a slab in our DFT code (80 atoms): 40 s on 16 vCPUs (Intel Xeon).", "rev-vdW-DF2 single point on a slab in our DFT code, with a search for lower electronic states, 3 runs (80 to 91 atoms): 38 to 761 s each on 16 vCPUs (Intel Xeon).", "r²SCAN+rVV10 single point on a slab in our DFT code, with a search for lower electronic states, 2 runs (80 to 91 atoms): 413 to 477 s each on 16 vCPUs (Intel Xeon).", "optB88-vdW single point on a slab in our DFT code, with a search for lower electronic states, 2 runs (80 to 91 atoms): 35 to 66 s each on 16 vCPUs (AMD EPYC).", "RPBE single point on a slab in our DFT code, with a search for lower electronic states, 2 runs (80 to 91 atoms): 28 to 108 s each on 16 vCPUs (AMD EPYC, Intel Xeon).", "searches for saddles and their ends with a learned potential, and not DFT (91 atoms): 31 s on one shared H100.", "rev-vdW-DF2 force constants of an adsorbate by finite differences in our DFT code, 2 runs (91 atoms): 1,082 to 1,084 s each on 16 vCPUs (Intel Xeon)."]}